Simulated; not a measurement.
{"formula": "Ba2YNbO6", "space_group": "Pn-3", "property": "orbital make-up of the electronic states", "method": {"name": "r²SCAN, with Löwdin's projections of the states", "program": "our DFT code", "known_error": "In our tests on 61 crystals, our DFT code and VASP agreed within 0.05 eV on a centre and 1 point on a share nine times in ten, but another choice of orbitals often changes a share by 10 to 60% of itself, and typically moves a centre by 0.1 eV, or by 0.3 for an early metal's d and 0.7 for a metal's p."}, "notes": ["Our DFT code projects the states on free atoms' orbitals, made orthogonal by Löwdin's method, and our own script averages over energy, so counts and shares are approximate.", "A shell's centre is the mean energy of the middle 80% of its filled states, over all its element's atoms, and its marks are the means around their 10% and 90% points. Its count includes its share of the bonds, so a formally empty shell has one too.", "What a shell has below the lowest energy that is counted, as in the 2s bands of N, O and F, is left out, so its count can be short.", "Energies are from the valence-band top, and states are counted down to −12 eV, or −17 for Ba 5p. A shell may have gaps between its marks, so its centre is a mean and needn't be a level. Weight in a distant band can pull a mark far out, and the centre too.", "The shares of the highest filled and the lowest empty state are means over any states that are degenerate with them. Those within 0.3 eV can differ, since a flatter band nearby can outweigh that state.", "The rest of the states lies in shells that aren't named, such as most elements' outer s, or in no orbital, as between the atoms. Most metals' empty p shells aren't projected on, so their neighbours' counts and shares take in part of that weight.", "The empty d shell of Ba is projected on for the shares, and not for the counts.", "The d shells of Ba and Y are wide enough to take in part of the neighbours' states, so their weight in the filled states can be too high.", "These states are calculated without spin–orbit coupling, which would split Ba 5p.", "The remaining notes are on the crystal's structure and ground state.", "In a wide-gap oxide of Ti, V, Nb, Ta, Mo or W, the gap in r²SCAN is typically 0 to 15% below the measured edge of absorption, by our tests."], "values": {"filled_shells": {"Ba 5p": {"electrons_per_atom": 5.9, "centre_eV": -10.81, "lower_mark_eV": -11.0, "upper_mark_eV": -10.2}, "Y 4d": {"electrons_per_atom": 1.3, "centre_eV": -2.35, "lower_mark_eV": -5.6, "upper_mark_eV": -1.0}, "Nb 4d": {"electrons_per_atom": 2.6, "centre_eV": -3.21, "lower_mark_eV": -3.8, "upper_mark_eV": -2.7}, "O 2p": {"electrons_per_atom": 5.1, "centre_eV": -1.66, "lower_mark_eV": -3.4, "upper_mark_eV": -0.4}}, "shares_within_0.3_eV_of_the_valence_band_top_percent": {"O 2p": 97, "Ba 5d": 2, "the rest": 1}, "shares_within_0.3_eV_of_the_conduction_band_bottom_percent": {"Nb 4d": 60, "Y 4d": 21, "O 2p": 9, "Ba 5d": 8, "the rest": 2}, "shares_of_the_highest_filled_state_percent": {"O 2p": 99, "the rest": 1}, "shares_of_the_lowest_empty_state_percent": {"Nb 4d": 54, "Y 4d": 27, "Ba 5d": 9, "O 2p": 9, "the rest": 2}}, "structure": {"origin_choice": 2, "cell": {"a": 8.46}, "sites": [["Ba", "2a", 0.25, 0.25, 0.25], ["Ba", "6d", 0.25, 0.75, 0.75], ["Y", "4b", 0, 0, 0], ["Nb", "4c", 0.5, 0.5, 0.5], ["O", "24h", 0.0038, 0.5039, 0.7642]], "relaxed_in": "r²SCAN", "starting_structure": "a calculated one from the Materials Project"}, "ground_state": {"method": "r²SCAN", "program": "our DFT code", "energy_above_hull_meV_per_atom": 0, "magnetic_order": "none"}, "notes_on_the_results": {"notes": ["The highest energy at which Ba 5p holds most of the states is −10.61 eV, and the next band begins 6.55 eV above that.", "The remaining notes are on the crystal's structure and ground state.", "The crystal's structure is within 0.1 Å of space group Fm-3m."]}, "run_times": {"this_property": ["Our DFT code, r²SCAN single point with density of states, 2 runs (40 atoms, 3×3×3 k-mesh, 7×7×7 k-mesh for the density of states): 34 to 61 s each on 16 vCPUs (Intel Xeon).", "Of these, the runs added for the analysis of the shells (methods run: r²SCAN) used 16 vCPU-minutes.", "Of these, the runs added for the analysis of the band edges (methods run: r²SCAN) used 9.1 vCPU-minutes.", "A calculation may also rest on runs that weren't added for it."]}}